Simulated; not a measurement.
{"formula": "Ba3MnSb2O9", "space_group": "P-3m1", "property": "electric field gradients and quadrupole couplings", "method": {"name": "r²SCAN+U (U = 1.7 eV on Mn)", "program": "dft", "known_error": "In our tests on 74 crystals, none a known magnet or with a U, 83 quadrupole couplings lay typically 10% from the measured ones, but small ones can be far off, and in four salts with nearly degenerate d orbitals Fe's Mössbauer splittings were mostly 1.6 to 3 times too large."}, "notes": ["The gradients are for atoms at rest. Vzz is the tensor's principal value of largest size. A coupling is the size of eQVzz/h, for the isotope's tabulated quadrupole moment Q (Stone, IAEA, INDC(NDS)-0833, 2021). A site's number counts its element's sites in the structure's order.", "Spin–orbit coupling is left out, which can move the gradients at and beside Sb. In our tests it moved some heavy elements' by next to nothing, and Bi's in Bi₂Se₃ by over half.", "The gradients are those of the magnetic state, whose order, uneven filling of the orbitals or slight distortion can give a site a gradient or an asymmetry that the structure's symmetry forbids. Where it makes a site's atoms differ, the largest is given. An NQR line leaves out the hyperfine field of that order, which would split it.", "The remaining notes are on the crystal's structure and ground state.", "A non-collinear magnetic order, of which none was calculated, may be lower.", "In our tests on oxides of divalent Mn or Ni, the gap in r²SCAN with a U was mostly too narrow, by up to 1.8 eV.", "r²SCAN+U can choose the wrong magnetic order, or give one to a crystal that really has none."], "caution": "The crystal's structure or ground state is in some doubt; see the notes after the results.", "structure": {"cell": {"a": 5.817, "c": 7.161}, "sites": [["Ba", "1a", 0, 0, 0], ["Ba", "2d", "1/3", "2/3", 0.3432], ["Mn", "1b", 0, 0, 0.5], ["Sb", "2d", "1/3", "2/3", 0.8299], ["O", "3e", 0.5, 0, 0], ["O", "6i", 0.172, 0.828, 0.6796]], "relaxed_in": "r²SCAN+U (U = 1.7 eV on Mn)", "starting_structure": "a calculated one from the Alexandria database"}, "values": {"sites": {"Ba1": {"Vzz_1e21_V_per_m2": -4.38, "asymmetry": 0.0, "isotope": "137Ba", "quadrupole_coupling_size_MHz": 25.0, "highest_NQR_line_MHz": 12.5}, "Ba2": {"Vzz_1e21_V_per_m2": 2.73, "asymmetry": 0.0, "isotope": "137Ba", "quadrupole_coupling_size_MHz": 15.6, "highest_NQR_line_MHz": 7.78}, "Mn": {"Vzz_1e21_V_per_m2": -0.95, "asymmetry": 0.06, "isotope": "55Mn", "quadrupole_coupling_size_MHz": 7.6, "highest_NQR_line_MHz": 2.28}, "Sb": {"Vzz_1e21_V_per_m2": 5.65, "asymmetry": 0.04, "Vzz_axis": "along c", "isotope": "121Sb", "quadrupole_coupling_size_MHz": 74.2, "highest_NQR_line_MHz": 22.3}, "O1": {"Vzz_1e21_V_per_m2": 13.6, "asymmetry": 0.02, "isotope": "17O", "quadrupole_coupling_size_MHz": 8.41, "highest_NQR_line_MHz": 2.52}, "O2": {"Vzz_1e21_V_per_m2": 10.2, "asymmetry": 0.0, "isotope": "17O", "quadrupole_coupling_size_MHz": 6.34, "highest_NQR_line_MHz": 1.9}}}, "ground_state": {"method": "r²SCAN+U", "program": "dft", "energy_above_hull_meV_per_atom": 0, "magnetic_order": "antiferromagnetic"}, "notes_on_the_results": {"notes": ["By Löwdin's projections, Sb's p orbital along the axis of Vzz holds 0.59 electrons, and the two across it 0.60 each on average. These counts move charge from anions to cations, so they compare only between sites with like neighbours, and to about 0.03 electron. In our tests an imbalance of under 0.2 electron followed the gradient poorly.", "The remaining notes are on the crystal's structure and ground state.", "The electrons with a U may settle in several states, and this is the lowest that a search found in this cell."]}, "run_times": {"this_property": ["r²SCAN+U single point with electric field gradients, 2 runs (30 atoms, spin-polarised): 44 s (270 k-points) and 70 s (135 k-points) on 16 vCPUs (AMD EPYC).", "r²SCAN+U single point (30 atoms, 288 k-points, spin-polarised): 94 s on 16 vCPUs (AMD EPYC).", "Together these used 55 vCPU-minutes."]}}